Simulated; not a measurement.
{"formula": "Mg3Pt2Si2", "space_group": "Pbcm", "property": "relaxed structure and formation energy", "method": {"name": "r²SCAN", "program": "our DFT code", "known_error": "On alloys and other crystals with few anions or none in our tests, it missed measured formation enthalpies by 0.05 eV per atom and volumes by 1.5% on average. Its competing phases and elements may have used any of our builds. Put on one zero, their energies agreed within 0.13 meV per atom in nine of ten, but about one magnetic run in fifty ended in another state."}, "notes": ["A learned potential took the relaxation's first steps, and DFT finished it. No distortion of lower symmetry was looked for, except any that an order of spins or orbitals brings, so the crystal may be unstable against one.", "The values with spin–orbit coupling rest on a further run, with no atom moved. All the others leave it out. In our tests on six compounds, our DFT code and VASP differed by 0.01 eV per atom on average in the coupling's effect on the formation energy.", "The hull is built from a list of measured and predicted phases of these elements, in the same method. Most of those were relaxed by a learned potential and then loosely by DFT, which in a few left the potential's cell as it was.", "In our tests the cohesive energies of 22 transition metals missed by 0.4 eV per atom on average, and a compound carries its elements' errors in proportion.", "The states at the Fermi level are averaged over about 0.1 eV.", "A label such as Mg1 counts that element's sites, in the structure's order.", "The formation energy is relative to hcp Mg, fcc Pt and diamond Si.", "Our list of phases has no other structure of this formula, so none was compared."], "structure": {"cell": {"a": 5.261, "b": 7.383, "c": 12.557}, "sites": [["Mg", "4d", 0.1286, 0.2359, 0.25], ["Mg", "8e", 0.3641, 0.6153, 0.6016], ["Pt", "8e", 0.1515, 0.5312, 0.0928], ["Si", "4c", 0.115, 0.25, 0], ["Si", "4d", 0.3835, 0.5907, 0.25]], "relaxed_in": "r²SCAN", "before_relaxation": {"source": "a guess, made by putting other elements into another crystal's structure, and relaxing or resizing it with learned potentials", "space_group": "Pbcm", "cell": {"a": 5.234, "b": 7.435, "c": 12.618}, "sites": [["Mg", "4d", 0.1337, 0.2358, 0.25], ["Mg", "8e", 0.3635, 0.6171, 0.6034], ["Pt", "8e", 0.1486, 0.5296, 0.0927], ["Si", "4c", 0.1148, 0.25, 0], ["Si", "4d", 0.3769, 0.5904, 0.25]]}}, "values": {"formation_energy_eV_per_atom": -0.721, "energy_above_hull_meV_per_atom": 0, "cohesive_energy_eV_per_atom": 4.41, "band_gap_eV": 0.0, "states_at_fermi_level_per_eV_per_atom": 0.25, "unenhanced_sommerfeld_coefficient_mJ_per_K2_per_mol_of_atoms": 0.58, "density_g_per_cm3": 7.07, "volume_Å3_per_atom": 17.42, "magnetic_order": "none", "formation_energy_with_spin_orbit_eV_per_atom": -0.707, "band_gap_with_spin_orbit_eV": 0.0, "states_at_fermi_level_with_spin_orbit_per_eV_per_atom": 0.25, "dimensions_of_bonding": 3, "is_polar": false, "nearest_neighbours_Å": {"Pt–Si": 2.36, "Mg–Si": 2.75}, "neighbours": {"Mg1": "5 Si at 2.78 to 3.14 Å, 4 Pt (2 at 2.89 and 2 at 2.94 Å) and 6 Mg (2 at 3.38, 2 at 3.43 and 2 at 3.44 Å)", "Mg2": "5 Si at 2.75 to 3.26 Å, 4 Pt at 2.76 to 2.92 Å and 5 Mg at 3.23 to 3.44 Å", "Pt": "3 Si (1 at 2.36, 1 at 2.39 and 1 at 2.44 Å), 6 Mg at 2.76 to 2.94 Å and 1 Pt at 2.86 Å", "Si1": "4 Pt (2 at 2.39 and 2 at 2.44 Å) and 8 Mg at 3.00 to 3.26 Å", "Si2": "2 Pt at 2.36 Å (113° apart) and 7 Mg at 2.75 to 2.94 Å"}, "shortest_distances_of_other_pairs_Å": {"Si–Si": 3.88}, "lowest_mixture_of_other_formulas": [{"formula": "Mg2PtSi", "space_group": "P6_3/mmc", "share_of_atoms": 0.571, "formation_energy_eV_per_atom": -0.663, "structure_is_from": "the Materials Project"}, {"formula": "Mg4Pt4Si3", "space_group": "C2/c", "share_of_atoms": 0.393, "formation_energy_eV_per_atom": -0.844, "structure_is_by_analogy": true}, {"formula": "Si", "share_of_atoms": 0.036}], "energy_above_that_mixture_meV_per_atom": -11}, "notes_on_the_results": {"notes": ["The relaxed crystal is itself among the listed phases, one built by analogy with a form of Mg₃Ni₂Si₂.", "No moments survive from a start with parallel spins."]}, "run_times": {"relaxation_and_ground_state": ["The learned potential PET-MAD, first guess at the structure, which DFT may not use (28 atoms): 9 s on 4 vCPUs (Intel Xeon).", "Our DFT code, r²SCAN single point (28 atoms, 24 k-points, spin-polarised): 60 s on 4 vCPUs (Intel Xeon).", "Our DFT code, r²SCAN single point, 3 runs (28 atoms): from 14 s (105 k-points, light settings) to 46 s (180 k-points) on 16 vCPUs (Intel Xeon), summing to 83 s.", "Our DFT code, r²SCAN relaxation (28 atoms, 105 k-points, 5 steps): 26 s on 16 vCPUs (Intel Xeon).", "Our DFT code, r²SCAN single point with band energies (28 atoms, 108 k-points, bands at 108 k-points): 33 s on 16 vCPUs (Intel Xeon).", "Our DFT code, r²SCAN single point with density of states (28 atoms, 48 k-points, 384-point k-mesh for the density of states): 21 s on 16 vCPUs (Intel Xeon).", "Our DFT code, r²SCAN+SOC single point with density of states (28 atoms, 48 k-points, 384-point k-mesh for the density of states): 79 s on 16 vCPUs (Intel Xeon).", "Together these used 69 vCPU-minutes."]}}